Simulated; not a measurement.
{"formula": "BaIr2GaAs", "space_group": "I4mm", "property": "relaxed structure and formation energy", "method": {"name": "r²SCAN", "program": "our DFT code", "known_error": "On compounds other than oxides and halides in our tests, it missed measured formation enthalpies by 0.06 eV per atom and volumes by 1.6% on average. Its competing phases and elements may have used any of our builds. Put on one zero, their energies agreed within 0.13 meV per atom in nine of ten, but about one magnetic run in fifty ended in another state."}, "notes": ["A learned potential took the relaxation's first steps, and DFT finished it. No distortion of lower symmetry was looked for, except any that an order of spins or orbitals brings, so the crystal may be unstable against one.", "The values with spin–orbit coupling rest on a further run, with no atom moved. All the others leave it out. In our tests on six compounds, our DFT code and VASP differed by 0.01 eV per atom on average in the coupling's effect on the formation energy.", "The hull is built from a list of measured and predicted phases of these elements, in the same method. Most of those were relaxed by a learned potential and then loosely by DFT, which in a few left the potential's cell as it was.", "In our tests the cohesive energies of 22 transition metals missed by 0.4 eV per atom on average, and a compound carries its elements' errors in proportion.", "The states at the Fermi level are averaged over about 0.1 eV.", "Our list of phases has no other structure of this formula, so none was compared."], "values": {"formation_energy_eV_per_atom": -0.717, "energy_above_hull_meV_per_atom": 14, "cohesive_energy_eV_per_atom": 5.12, "band_gap_eV": 0.0, "states_at_fermi_level_per_eV_per_atom": 0.21, "unenhanced_sommerfeld_coefficient_mJ_per_K2_per_mol_of_atoms": 0.49, "density_g_per_cm3": 10.4, "volume_Å3_per_atom": 21.28, "magnetic_order": "none", "formation_energy_with_spin_orbit_eV_per_atom": -0.695, "band_gap_with_spin_orbit_eV": 0.0, "states_at_fermi_level_with_spin_orbit_per_eV_per_atom": 0.22, "dimensions_of_bonding": 3, "is_polar": true, "nearest_neighbours_Å": {"Ir–As": 2.43, "Ir–Ga": 2.47, "Ba–As": 3.41}, "neighbours": {"Ba": "4 As at 3.41 Å [BaAs₄, all to one side, with angles of 76 and 121°]", "Ir": "2 As at 2.43 Å, 2 Ga at 2.47 Å and 4 Ir at 2.97 Å", "Ga": "4 Ir at 2.47 Å", "As": "4 Ir at 2.43 Å and 4 Ba at 3.41 Å [AsIr₄Ba₄ square antiprism]"}, "shortest_distances_of_other_pairs_Å": {"Ba–Ga": 3.48, "Ba–Ir": 3.59}, "lowest_mixture_of_other_formulas": [{"formula": "BaIrAs", "space_group": "P2_13", "share_of_atoms": 0.6, "formation_energy_eV_per_atom": -0.924, "structure_is_by_analogy": true}, {"formula": "IrGa", "space_group": "C2/m", "share_of_atoms": 0.4, "formation_energy_eV_per_atom": -0.441, "structure_is_by_analogy": true}], "energy_above_that_mixture_meV_per_atom": 14}, "structure": {"cell": {"a": 4.199, "c": 12.071}, "sites": [["Ba", "2a", 0, 0, 0], ["Ir", "4b", 0, 0.5, 0.241], ["Ga", "2a", 0, 0, 0.3492], ["As", "2a", 0, 0, 0.6393]], "relaxed_in": "r²SCAN", "before_relaxation": {"source": "a calculated one from the Open Quantum Materials Database", "space_group": "I4mm", "cell": {"a": 4.231, "c": 12.114}, "sites": [["Ba", "2a", 0, 0, 0], ["Ir", "4b", 0, 0.5, 0.2417], ["Ga", "2a", 0, 0, 0.3522], ["As", "2a", 0, 0, 0.6381]]}}, "notes_on_the_results": {"notes": ["Through its 4 As, Ba shares edges with 4 Ba, and corners with 4 Ba (Ba–As–Ba 121°). That count leaves out Ir and Ga.", "The strongest bonds, judged by their lengths, form a three-dimensional network only if contacts that aren't among the listed neighbours are counted too, of which the shortest is Ba–Ga at 3.48 Å.", "The formation energy is relative to bcc Ba, fcc Ir, α-Ga and black As (not its usual form).", "The IrGa in the mixture lies 11 meV per atom below a measured form, which is in space group Pm-3m (COD 1523837).", "No lower state came from starting with parallel spins.", "Its electrons could fill whole bands, but these overlap the next by at least 1.50 eV."]}, "run_times": {"relaxation_and_ground_state": ["The learned potential PET-MAD, first guess at the structure, which DFT may not use (5 atoms): 11 s on 4 vCPUs (AMD EPYC).", "Our DFT code, r²SCAN single point, 5 runs (5 atoms): from 9 s (288 k-points, light settings) to 17 s (800 k-points) on 4 vCPUs (AMD EPYC), summing to 65 s.", "Our DFT code, r²SCAN relaxation (5 atoms, 400 k-points, 6 steps): 19 s on 4 vCPUs (AMD EPYC).", "Our DFT code, r²SCAN single point with band energies (5 atoms, 400 k-points, bands at 184 k-points): 26 s on 4 vCPUs (AMD EPYC).", "Our DFT code, r²SCAN single point with density of states (5 atoms, 243 k-points, 1,944-point k-mesh for the density of states): 19 s on 4 vCPUs (AMD EPYC).", "Our DFT code, r²SCAN+SOC single point with density of states (5 atoms, 243 k-points, 1,944-point k-mesh for the density of states): 18 s on 16 vCPUs (AMD EPYC).", "Together these used 14 vCPU-minutes."]}}